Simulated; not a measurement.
{"film": "Rh", "face": "Rh(111)", "precursor": "Rh(C2H4)2(acac)", "co_reactants": ["(CH3)2NNH2"], "abbreviations": {"Hacac": "acetylacetone (enol), C5H8O2", "acac": "acetylacetonate, C5H7O2"}, "about": "A calculated cycle of thermal atomic layer deposition (ALD), in growth on one face of the film itself, so it says nothing of nucleation on another material. Its values are calculated, and use a measurement only where they say so. The precursor and the process may never have been tried, and volatility wasn't calculated. * marks an adsorbed species, (g) a gas and (s) a solid. Formulas show which atoms are joined, and no multiple bonds.", "caveat": "In rev-vdW-DF2's tests of this slab with Cl, CO and an adatom, a finer k-mesh than the energies' moved an energy of adsorption by up to 0.01 eV (0.6%), a wider cell (where the site was the same) by 0.04 eV (2.1%), and more held layers by 0.06 eV (3.0%), where the percentages are of those energies' mean size. The clean slab has no moment in rev-vdW-DF2, but r²SCAN+rVV10 has a magnetic state that is 3 meV an atom lower, which isn't used.", "series": ["Thermal ALD on Rh(111) with (CH3)2NNH2, in which the metal's precursor changes", "Thermal ALD on Rh(111) from Rh(C2H4)2(acac), in which the co-reactant changes", "Thermal ALD from Rh(C2H4)2(acac) and (CH3)2NNH2, in which the film or its face changes"], "conditions": "Rh(C2H4)2(acac) at 10 Pa for 2 s, then (CH3)2NNH2 at 100 Pa for 10 s, each followed by 5 s in vacuum.", "method": {"slab": "The slab was cut from the crystal at rev-vdW-DF2's lattice (a = 3.811 Å), and is 6.6 Å thick, with its lowest 50% of atoms held.", "dft": "Plane-wave PAW DFT in our DFT code. Each adsorbed fragment and each step was calculated alone on a slab about 11 to 14 Å wide. Learned potentials proposed poses and paths, and rev-vdW-DF2 gave the structures and the adsorbates' harmonic vibrations. r²SCAN+rVV10, optB88-vdW and RPBE are single points on those. optB88-vdW is close kin to rev-vdW-DF2, so their agreement shows little. RPBE has no dispersion, and can leave a molecule unbound on those structures, which acts as a false barrier to its landing, so its kinetics means little for bulky precursors.", "network": "The steps were listed by rule: the loss of each ligand, the scissions of small fragments, chosen transfers of H and of ligands, and the ways to volatile products. A step outside that list may be faster. A metal complex or silane that any of our cycles doses is taken only in the pose in which it lands, even where a step makes it on the face. Some have a form that is lower by 0.2 to about 2 eV, so such a step can be far too slow. A larger ligand breaks down only by the one or two routes that a rough search with the learned potential PET-MAD found easiest, and takes H in one order. That choice matters: for one Ru precursor, adding other cycles' carbon fragments cut the growth 7 to 600 times, and the precursor's own deposition thousands of times.", "rates": "Harmonic transition-state theory, on the adsorbates' own modes less a saddle's lowest, with those under 50 cm⁻¹ raised to that, and ideal gases with their full entropy. There's no tunnelling, and equivalent paths count once. Diffusion and a molecule's landing in its adsorbed state are assumed to have no barrier. An atom joins or leaves a solid, with no barrier, as a bare adatom. On a flat face a lone one usually lies well above the solid, so the last ligand may leave more easily at a real step or island. A metal atom can also do so with one of the face's O, as at a kink, and in a further run with one halogen. Either can give etching, which may or may not be real. Where DFT's layers of a compound film's own elements, or of Al or Zn, gather into islands, atoms also pass straight between those and the solids, which can speed etching as well as growth, though a step's values are a lone adatom's. Other atoms first have to leave theirs.", "simulation": "Our own mean-field rate equations, with 15 sites a nm² and nothing fitted to measurements, ran from the clean face for up to 100 cycles. Residues can go on building up for thousands, so even a growth that isn't marked as still changing may later fall, or stop. By-products never return, one with a metal, Si or B but no C or H leaves no faster than its vapour pressure in that functional allows (where it isn't also a reactant, and the calculated solids and 100 Pa of O2 can make it up; RPBE's is often many powers of ten above the others', and can give false etching), and the face keeps its structure. In a cycle, residues stay on top and block the face, and a solid that their chemical potentials favour is only noted. The precursor was also run by itself, on the steps that all its cycles on this face share, and once more with its metal's carbides, nitrides, oxides and phosphides free to grow and one atomic layer of the film within reach. Any carbon of its own can also become graphite, with no barrier, in a third such run, and in no other. In those three its own O, and its N except on a nitride, are crowded as its other fragments are. No other solid has a surface of its own, so the model can miss the growth of an oxide that ends a real window. The cycles ended sooner only where they repeated exactly, or were very slow to integrate. Any others are marked as still changing if their deposit varied by over 5% plus 0.005 atoms a nm² in the last 30, unless they swing. A swing's mean can depend on the time steps. Bare foreign adatoms that are under 1e-20 a site name no solid, unless the face also holds islands of them, or bare carbon chains.", "crowding": "A fragment's binding weakens as in DFT's layers of it, or of one with the same two or more atoms other than H, and steeply beyond the densest, which a small cell can make too sharp for a large ligand. Any other, and NH3, is raised by the layer's spreading pressure times its van der Waals footprint, and if it's volatile by at most its binding. Any attraction in DFT's layers is left out, unless single atoms gather into islands. A gas with a calculated vapour pressure counts as volatile above 1e-4 Pa, a sharp switch that can itself start or stop the growth. Only this cycle's own layers lend their curves, so another cycle on this face may crowd the same fragment differently. A molecule that may lie on top of the layer takes almost no room, so one that evaporates slowly can pile up past a layer. A metal complex's saddle is raised as its reactants are, and any other by the mean of its two sides. There are no hydrogen bonds between unlike species, so NH3 and H2O are hindered too much. In 5678 of our rev-vdW-DF2 calculations of a fragment or a saddle in a layer of another, made after this rule was chosen, the mean rise was 0.52 eV, and 0.80 eV by this rule, whose mean error was 0.50 eV (77% of the rises' mean size). 40% of those layers were of O, CO, Cl or F, and 75% on pure metals. A full layer can jam, since a step's products need their whole size in it, which can give a false lack of growth. Growth can be very sensitive to those sizes: making one residue 7% smaller cut one cycle's a hundredfold, and giving fragments that differ only in H their own sizes, in place of one, moved some onsets by over 200 K, in several functionals alike. The model also assumes that H crowds only H, that bare metal atoms crowd only each other, that a co-reactant's own O, N, halogen, Si, B, Al or Zn species crowd only each other (but for O beside a halide or oxide precursor), and that all the rest crowd each other. In DFT's layers those groups do crowd each other. The assumption stands in for a real layer's defects and for reactions on top of it, so the groups' amounts can add up to more than a real face holds. One further run has a single group. Where a layer was calculated in two cells, and its lone fragment binds more strongly in the wider one than in the narrower, that gain is left out, as is any smaller repulsion."}, "checks_against_measurements": ["This model missed our pass mark against published processes (70% of each outcome right, and temperatures within 50 K, better than guessing their median and 75% in order). So did an earlier version, whose cases guided its changes. It ran at its own doses, on flat faces, and is fitted to no case, but wasn't built blind to any. Growth counted, self-limited or not, at any temperature that the paper tried, unless one foreign solid stayed favoured. The figures are rev-vdW-DF2's. Its new cases are too few for a pass. Of 6 processes that grew the metal, it grew it in 3, but all of those are just old cases with one more dose. In 6 that grew an oxide or a nitride, it grew no metal, but nothing else either. For 7 precursors, its temperatures of decomposition were a mean 219 K from the published ones (42% of the absolute temperature; +162 K with its sign), or 120 K (23%; +40 K) if their carbon can become graphite, against 85 K for guessing their median. Many of the published ones are only upper bounds, and one is disputed. On the old cases, which are no test of the changes, it grew the metal in 19 of the 24 that did (RPBE in 4, and rev-vdW-DF2 in 2 if every adsorbate crowds every other), and wrongly in 3 of the 11 that didn't. It was off by 78 K (16%; +58 K) in 18 lowest reported temperatures of growth, against 47 K for guessing, and by 267 K (50%; +255 K) in 8 of decomposition, or 126 K (24%; +37 K) with graphite, against 86 K. Temperatures outside 50 to 650 °C count as those ends, and without graphite 9 of the 15 precursors didn't decompose below 650 °C. Most of the processes that grew the metal burn the ligands of Ru, Rh or Ir, and none confirms the model's growth from a chloride, or of a silicide or an aluminide.", "Against the tabulated enthalpies of 26 whole reactions of 12 precursors (halides, carbonyls and RuO₄), for each molecule of precursor, the mean absolute error was 1.57 eV (47% of the mean size) in rev-vdW-DF2, 1.59 (47%) in r²SCAN+rVV10, 1.94 (57%) in optB88-vdW and 1.76 (52%) in RPBE. Every one was too far uphill in every method, so the methods' spread doesn't show this error. VASP repeated three of them in all but RPBE, and was a further 0.05 to 0.36 eV uphill (2% to 13% of the error). In rev-vdW-DF2, 93 differences between them of over 0.3 eV (5.1 on average) were 15% off, and 95% had the right sign. So rev-vdW-DF2 missed our pass mark (0.5 eV and 15%). For 3 that burn two precursors' ligands, the mean absolute error was 5.53 eV (8.9% of the mean size) in rev-vdW-DF2, 4.46 (7.1%) in r²SCAN+rVV10, 5.67 (9.1%) in optB88-vdW and 4.88 (7.8%) in RPBE. So rev-vdW-DF2 missed our pass mark (the same).", "Against 15 barriers of small molecules on Ru, Rh, Ir and NiAl, derived from measurements (three are those of functionals that match molecular beams, one of them RPBE), the mean absolute error was 0.41 eV (46% of the mean size) in rev-vdW-DF2, 0.50 (55%) in r²SCAN+rVV10, 0.35 (39%) in optB88-vdW and 0.16 (18%) in RPBE. On average rev-vdW-DF2 put the 7 from the gas 0.56 eV (77%) too low, the 5 splittings on the surface 0.29 eV (31%) too low and the 3 recombinations 0.28 eV (22%) too high. In rev-vdW-DF2, 29 differences between them of over 0.2 eV (0.87 on average) were 58% off, and 86% had the right sign. So rev-vdW-DF2 missed our pass mark (0.2 eV and 25%, with differences under 50% off and 85% right in sign). RPBE met it. Trends between faces are barely tested. No measured case had a halogen, a precursor or a large ligand, or was on Mo or a silicide.", "Against 9 binding energies of H, O and small molecules on Ru, Rh and Ir, derived from measurements, the mean absolute error was 0.33 eV (29% of the mean size) in rev-vdW-DF2, 0.49 (43%) in r²SCAN+rVV10, 0.33 (29%) in optB88-vdW and 0.29 (25%) in RPBE. In rev-vdW-DF2, all of them were too strong. RPBE's error is mostly that of NH₃ and two alkanes, which it binds too weakly or not at all. In rev-vdW-DF2, 7 differences between them of over 0.2 eV (0.61 on average) were 25% off, and 100% had the right sign. So rev-vdW-DF2 missed our pass mark (0.2 eV and 25%, with differences under 50% off and 85% right in sign). Trends between faces are barely tested. No measured case had a halogen, a precursor or a large ligand, or was on Mo or a compound."], "this_network": {"fragments": 86, "steps": {"with a saddle": 140, "with an estimated top": 1}, "layers": 18}, "how_steps_are_given": "Each functional's list is the reaction energy and the barrier (electronic, in eV), and log10 of the rate constant per second at 200, 300 and 400 °C. All are for the bare face, and count from reactants that lie apart, so crowding changes them. A rate is the constant times each reactant's coverage, and a landing's is for one site at its dose's pressure. The bonds and the prefactor are rev-vdW-DF2's, and the prefactor goes with the electronic barrier at 300 °C. The lists of fastest steps rank only scissions, chosen transfers and desorption, and not additions or most other reverse steps, which may be faster.", "cycle": {"simulation": "rev-vdW-DF2's at 325 °C", "outcome": "self-limited growth, with solid C favoured", "its last cycle's balance for each Rh atom, to two figures, without traces but with side reactions, which an endless supply of gas can make huge": "Rh(C2H4)2(acac)(g) + 17000 (CH3)2NNH2(g) → Rh(s) + 210 CH3NCH2(g) + 3.1 C2H4(g) + 0.13 CH2NH(g) + 0.076 C2H2(g) + 34000 HCN(g) + 2 CO(g) + 50000 H2(g) + 2.3 N2(g) + 200 NH3(g)", "route": "One closed route along that cycle's net flows, for one unit of Rh. Others run beside it, so its net reaction needn't be the balance.", "net": {"reaction": "Rh(C2H4)2(acac)(g) + (CH3)2NNH2(g) → Rh(s) + CH3NCH2(g) + 3 C2H4(g) + HCN(g) + 2 CO(g) + 5/2 H2(g)", "electronic energy, and free energy at 200, 300 and 400 °C with each gas at 1 bar, in eV": {"rev-vdW-DF2": [5.4, -0.94, -2.05, -3.17], "r²SCAN+rVV10": [6.17, -0.17, -1.29, -2.4], "optB88-vdW": [5.14, -1.2, -2.32, -3.43], "RPBE": [4.05, -2.29, -3.41, -4.52]}, "agreement": "The functionals agree on the sign at 300 °C, where they differ by up to 2.12 eV, or 93% of its mean size.", "by_other_methods": {"about": "Enthalpy at 298 K, partly from measurement. The gases and the solid's free atoms are in each method, in Gaussians, with rev-vdW-DF2's vibrations. The atoms condense by their elements' measured enthalpies of sublimation (CRC Handbook, 2000), and a compound forms from its elements in rev-vdW-DF2. It has no spin–orbit coupling, whose lowering of a heavy atom would put deposition further downhill. No rate or simulation uses it. Against the tabulated enthalpies of 12 reductions of gaseous halides and oxides by H₂, the mean absolute error was 0.46 eV (20% of the mean size) in ωB97M-V, 0.55 (23%) in ωB97M(2) and 0.35 (15%) in CCSD(T). So ωB97M-V missed our pass mark (0.5 eV and 15%). On the 26 reactions by which the slabs' methods were checked, the mean absolute error was 0.72 eV (21% of the mean size) in ωB97M-V, 0.85 (25%) in ωB97M(2) and 0.32 (9.4%) in CCSD(T). On the 3 that burn ligands, the mean absolute error was 1.68 eV (2.7% of the mean size) in ωB97M-V, 1.68 (2.7%) in ωB97M(2) and 0.32 (2.1%) in CCSD(T) (on the 1 that gave a value). No scored case had Rh or Ir.", "enthalpy_at_25_°C_eV": {"CCSD(T)": 3.22, "ωB97M-V": 3.28, "ωB97M(2)": 3.66}}}, "doses": [{"dose": "Rh(C2H4)2(acac)", "sum": "Rh(C2H4)2(acac)(g) → Rh(s) + 2 C2H4(g) + 2 CO(g) + 5/2 H2(g) + CHC* + CH*", "steps": [{"step": "Rh(C2H4)2(acac)(g) → Rh(C2H4)2(acac)*", "rev-vdW-DF2": [-2.46, 0.0, 3.7, 3.7, 3.6], "r²SCAN+rVV10": [-3.12, 0.0, 3.7, 3.7, 3.6], "optB88-vdW": [-2.48, 0.0, 3.7, 3.7, 3.6], "RPBE": [0.47, 0.47, -8.3, -7.4, -6.8]}, {"step": "Rh(C2H4)2(acac)* → Rh(CH3C(O)CHC(CH2)O)(C2H4)2* + H*", "rev-vdW-DF2": [-0.34, 0.45, 9.5, 10.1, 10.5], "r²SCAN+rVV10": [-0.42, 0.39, 10.1, 10.6, 10.9], "optB88-vdW": [-0.22, 0.54, 8.4, 9.2, 9.8], "RPBE": [-0.2, 0.55, 8.3, 9.1, 9.7], "bonds_at_the_saddle": "C–H 1.40 Å", "log10_prefactor": 14.0}, {"step": "Rh(CH3C(O)CHC(CH2)O)(C2H4)2* → Rh(C2H4)2* + CH3C(O)CHC(CH2)O*", "rev-vdW-DF2": [0.05, 0.43, 9.0, 9.8, 10.4], "r²SCAN+rVV10": [0.03, 0.37, 9.6, 10.3, 10.8], "optB88-vdW": [0.04, 0.36, 9.7, 10.4, 10.9], "RPBE": [-0.23, 0.31, 10.2, 10.8, 11.2], "bonds_at_the_saddle": "Rh–O 2.47 Å", "log10_prefactor": 13.6}, {"step": "CH3C(O)CHC(CH2)O* → CH2C(O)CHC(CH2)O* + H*", "rev-vdW-DF2": [-0.4, 0.26, 10.7, 10.9, 11.1], "r²SCAN+rVV10": [-0.52, 0.2, 11.3, 11.4, 11.6], "optB88-vdW": [-0.29, 0.39, 9.3, 9.8, 10.2], "RPBE": [-0.12, 0.52, 7.9, 8.7, 9.2], "bonds_at_the_saddle": "C–H 1.44 Å", "log10_prefactor": 13.2}, {"step": "CH2C(O)CHC(CH2)O* → CH2C(O)CHC(CH)O* + H*", "rev-vdW-DF2": [0.54, 1.13, 3.2, 5.1, 6.4], "r²SCAN+rVV10": [0.63, 1.24, 2.0, 4.1, 5.5], "optB88-vdW": [0.62, 1.2, 2.4, 4.4, 5.8], "RPBE": [0.38, 0.99, 4.7, 6.3, 7.4], "bonds_at_the_saddle": "C–H 1.58 Å", "log10_prefactor": 15.0}, {"step": "CH2C(O)CHC(CH)O* → CH2C(O)CHCO* + CH*", "rev-vdW-DF2": [-0.68, 0.52, 7.8, 8.7, 9.4], "r²SCAN+rVV10": [-0.86, 0.52, 7.8, 8.7, 9.4], "optB88-vdW": [-0.59, 0.6, 7.0, 8.1, 8.8], "RPBE": [-0.45, 0.65, 6.4, 7.6, 8.4], "bonds_at_the_saddle": "C–C 1.82 Å", "log10_prefactor": 13.3}, {"step": "Rh(C2H4)2* → Rh(C2H4)* + C2H4*", "rev-vdW-DF2": [-0.11, 0.09, 11.3, 11.4, 11.5], "r²SCAN+rVV10": [-0.08, 0.11, 11.2, 11.4, 11.5], "optB88-vdW": [-0.11, 0.11, 11.2, 11.3, 11.4], "RPBE": [-0.23, 0.16, 10.7, 10.9, 11.1], "bonds_at_the_saddle": "Rh–C 2.60 Å", "log10_prefactor": 12.3}, {"step": "CH2C(O)CHCO* → CH2C(CH)O* + CO*", "rev-vdW-DF2": [-0.26, 0.82, 5.4, 6.9, 7.9], "r²SCAN+rVV10": [-0.28, 0.91, 4.4, 6.1, 7.3], "optB88-vdW": [-0.23, 0.81, 5.5, 7.0, 8.0], "RPBE": [-0.44, 0.6, 7.7, 8.8, 9.6], "bonds_at_the_saddle": "C–C 1.83 Å", "log10_prefactor": 14.1}, {"step": "CH2C(CH)O* → CH2C(C)O* + H*", "rev-vdW-DF2": [-0.1, 0.45, 10.3, 10.9, 11.4], "r²SCAN+rVV10": [-0.17, 0.56, 9.1, 10.0, 10.6], "optB88-vdW": [-0.02, 0.47, 10.1, 10.8, 11.3], "RPBE": [-0.04, 0.23, 12.6, 12.9, 13.1], "bonds_at_the_saddle": "C–H 1.55 Å", "log10_prefactor": 14.9}, {"step": "CH2C(C)O* → CH2CO* + C*", "rev-vdW-DF2": [-0.29, 0.55, 8.4, 9.3, 10.0], "r²SCAN+rVV10": [-0.39, 0.65, 7.3, 8.5, 9.3], "optB88-vdW": [-0.27, 0.54, 8.5, 9.4, 10.1], "RPBE": [-0.27, 0.39, 10.1, 10.8, 11.2], "bonds_at_the_saddle": "C–C 1.99 Å", "log10_prefactor": 14.2}, {"step": "Rh(C2H4)* → Rh* + C2H4*", "rev-vdW-DF2": [0.35, 0.52, 6.8, 7.7, 8.4], "r²SCAN+rVV10": [0.32, 0.46, 7.4, 8.2, 8.8], "optB88-vdW": [0.35, 0.52, 6.7, 7.7, 8.3], "RPBE": [0.61, 0.83, 3.4, 4.9, 6.0], "bonds_at_the_saddle": "Rh–C 2.78 Å", "log10_prefactor": 12.3}, {"step": "CH2CO* → CHCO* + H*", "rev-vdW-DF2": [-0.17, 0.5, 9.6, 10.3, 10.8], "r²SCAN+rVV10": [-0.14, 0.56, 8.9, 9.7, 10.3], "optB88-vdW": [-0.12, 0.55, 9.0, 9.8, 10.4], "RPBE": [-0.26, 0.4, 10.6, 11.2, 11.6], "bonds_at_the_saddle": "C–H 1.54 Å", "log10_prefactor": 14.7}, {"step": "CHCO* → CO* + CH*", "rev-vdW-DF2": [-1.19, 0.24, 11.0, 11.4, 11.7], "r²SCAN+rVV10": [-1.33, 0.2, 11.4, 11.8, 12.0], "optB88-vdW": [-1.13, 0.32, 10.1, 10.7, 11.0], "RPBE": [-1.11, 0.31, 10.2, 10.8, 11.1], "bonds_at_the_saddle": "C–C 1.59 Å", "log10_prefactor": 13.5}, {"step": "C2H4* → C2H4(g)", "times": "2", "rev-vdW-DF2": [1.26, 1.26, 3.3, 5.4, 6.9], "r²SCAN+rVV10": [1.49, 1.49, 0.7, 3.3, 5.1], "optB88-vdW": [1.23, 1.23, 3.6, 5.7, 7.2], "RPBE": [0.51, 0.51, 11.2, 12.0, 12.5], "log10_prefactor": 16.5}, {"step": "CO* → CO(g)", "times": "2", "rev-vdW-DF2": [2.1, 2.1, -5.7, -1.9, 0.7], "r²SCAN+rVV10": [2.3, 2.3, -7.8, -3.7, -0.8], "optB88-vdW": [2.0, 2.0, -4.6, -1.0, 1.5], "RPBE": [1.58, 1.58, -0.2, 2.7, 4.6], "log10_prefactor": 16.6}, {"step": "CH* + C* → CHC*", "rev-vdW-DF2": [0.45, 1.33, -1.1, 1.3, 3.1], "r²SCAN+rVV10": [0.57, 1.42, -2.1, 0.5, 2.4], "optB88-vdW": [0.45, 1.31, -1.0, 1.5, 3.2], "RPBE": [0.42, 1.3, -0.8, 1.6, 3.3], "bonds_at_the_saddle": "C–C 2.29 Å", "log10_prefactor": 13.0}, {"step": "2 H* → H2*, with no saddle by assumption", "times": "5/2", "note": "Many starts of H2* fell apart as they relaxed on the learned potential PET-MAD, so the simulation lets it split and rejoin with no saddle, beside any path that has one. DFT didn't test that.", "reaction_energy_eV": {"rev-vdW-DF2": 0.57, "r²SCAN+rVV10": 0.62, "optB88-vdW": 0.53, "RPBE": 0.53}}, {"step": "H2* → H2(g)", "times": "5/2", "rev-vdW-DF2": [0.47, 0.47, 9.4, 10.2, 10.7], "r²SCAN+rVV10": [0.65, 0.65, 7.4, 8.6, 9.3], "optB88-vdW": [0.39, 0.39, 10.3, 10.9, 11.3], "RPBE": [0.22, 0.22, 12.0, 12.3, 12.6], "log10_prefactor": 14.3}, {"step": "Rh* → Rh(s)", "reaction_energy_eV": {"rev-vdW-DF2": -1.55, "r²SCAN+rVV10": -1.62, "optB88-vdW": -1.47, "RPBE": -1.36}}]}, {"dose": "(CH3)2NNH2", "sum": "(CH3)2NNH2(g) + CHC* + CH* → CH3NCH2(g) + C2H4(g) + HCN(g)", "steps": [{"step": "(CH3)2NNH2(g) → (CH3)2NNH2*", "rev-vdW-DF2": [-1.7, 0.0, 5.0, 5.0, 4.9], "r²SCAN+rVV10": [-1.99, 0.0, 5.0, 5.0, 4.9], "optB88-vdW": [-1.72, 0.0, 5.0, 5.0, 4.9], "RPBE": [-0.36, 0.0, 3.1, 2.7, 2.4]}, {"step": "(CH3)2NNH2* → N(CH3)2* + NH2*", "rev-vdW-DF2": [-1.04, 0.38, 10.2, 10.8, 11.2], "r²SCAN+rVV10": [-1.17, 0.48, 9.1, 9.9, 10.4], "optB88-vdW": [-1.04, 0.33, 10.8, 11.3, 11.6], "RPBE": [-0.96, 0.33, 10.8, 11.3, 11.6], "bonds_at_the_saddle": "N–N 2.12 Å", "log10_prefactor": 14.1}, {"step": "N(CH3)2* → CH3NCH2* + H*", "rev-vdW-DF2": [-0.31, 0.45, 9.2, 9.8, 10.3], "r²SCAN+rVV10": [-0.35, 0.46, 9.1, 9.8, 10.3], "optB88-vdW": [-0.24, 0.54, 8.2, 9.1, 9.7], "RPBE": [-0.22, 0.53, 8.4, 9.2, 9.8], "bonds_at_the_saddle": "C–H 1.47 Å", "log10_prefactor": 13.8}, {"step": "CH3NCH2* → CH3NCH2(g)", "rev-vdW-DF2": [1.77, 1.77, -0.2, 2.9, 5.1], "r²SCAN+rVV10": [2.03, 2.03, -3.0, 0.6, 3.2], "optB88-vdW": [1.73, 1.73, 0.3, 3.3, 5.5], "RPBE": [0.65, 0.65, 11.7, 12.7, 13.1], "log10_prefactor": 18.5}, {"step": "NH2* → NH* + H*", "rev-vdW-DF2": [-0.28, 0.91, 5.2, 6.6, 7.6], "r²SCAN+rVV10": [-0.34, 0.91, 5.1, 6.5, 7.6], "optB88-vdW": [-0.22, 0.98, 4.4, 6.0, 7.1], "RPBE": [-0.19, 1.01, 4.0, 5.7, 6.8], "bonds_at_the_saddle": "N–H 1.41 Å", "log10_prefactor": 14.6}, {"step": "NH* → H* + N*", "rev-vdW-DF2": [0.08, 1.17, 2.4, 4.3, 5.7], "r²SCAN+rVV10": [-0.01, 1.18, 2.2, 4.2, 5.6], "optB88-vdW": [0.15, 1.23, 1.8, 3.8, 5.3], "RPBE": [0.13, 1.2, 2.0, 4.0, 5.4], "bonds_at_the_saddle": "N–H 1.46 Å", "log10_prefactor": 14.6}, {"step": "CHC* + H* → C2H2*", "rev-vdW-DF2": [-0.27, 0.7, 6.0, 7.3, 8.3], "r²SCAN+rVV10": [-0.17, 0.75, 5.4, 6.8, 7.8], "optB88-vdW": [-0.4, 0.7, 6.0, 7.3, 8.3], "RPBE": [-0.39, 0.7, 6.0, 7.3, 8.2], "bonds_at_the_saddle": "C–H 1.61 Å", "log10_prefactor": 13.5}, {"step": "C2H2* + H* → CH2CH*", "rev-vdW-DF2": [0.42, 0.63, 6.1, 7.3, 8.2], "r²SCAN+rVV10": [0.46, 0.67, 5.7, 7.0, 7.9], "optB88-vdW": [0.37, 0.64, 6.0, 7.3, 8.1], "RPBE": [0.35, 0.62, 6.2, 7.4, 8.3], "bonds_at_the_saddle": "C–H 1.50 Å", "log10_prefactor": 12.9}, {"step": "CH2CH* + H* → C2H4*", "rev-vdW-DF2": [0.07, 0.52, 7.1, 8.2, 8.9], "r²SCAN+rVV10": [0.17, 0.62, 6.1, 7.3, 8.2], "optB88-vdW": [-0.08, 0.48, 7.6, 8.6, 9.3], "RPBE": [-0.13, 0.49, 7.5, 8.5, 9.2], "bonds_at_the_saddle": "C–H 1.61 Å", "log10_prefactor": 12.8}, {"step": "C2H4* → C2H4(g)", "values": "as above"}, {"step": "CH* + N* → HCN*", "rev-vdW-DF2": [0.73, 1.59, -3.6, -0.6, 1.5], "r²SCAN+rVV10": [0.85, 1.72, -5.0, -1.8, 0.5], "optB88-vdW": [0.66, 1.6, -3.7, -0.7, 1.4], "RPBE": [0.63, 1.56, -3.2, -0.3, 1.7], "bonds_at_the_saddle": "C–N 1.80 Å", "log10_prefactor": 13.4}, {"step": "HCN* → HCN(g)", "rev-vdW-DF2": [1.53, 1.53, 0.9, 3.6, 5.5], "r²SCAN+rVV10": [1.79, 1.79, -1.9, 1.4, 3.6], "optB88-vdW": [1.42, 1.42, 2.1, 4.7, 6.4], "RPBE": [0.79, 0.79, 8.8, 10.2, 11.1], "log10_prefactor": 17.1}]}]}, "competing_reactions": {"fastest_steps_of_each_reactant_and_ligand": {"Rh(C2H4)2(acac)*": [{"step": "Rh(C2H4)2(acac)* → Rh(CH3C(O)CHC(CH2)O)(C2H4)2* + H*", "values": "as above"}, {"step": "Rh(C2H4)2(acac)* → Rh(C2H4)(acac)* + C2H4*", "note": "Its top is the highest of several saddles.", "rev-vdW-DF2": [-0.13, 0.38, 9.3, 10.0, 10.4], "r²SCAN+rVV10": [-0.14, 0.44, 8.7, 9.4, 10.0], "optB88-vdW": [-0.09, 0.43, 8.8, 9.6, 10.1], "RPBE": [-0.2, 0.51, 8.0, 8.9, 9.5], "bonds_at_the_saddle": "Rh–C 2.12 Å", "log10_prefactor": 13.3}, {"step": "Rh(C2H4)2(acac)* → Rh(C2H4)2* + acac*", "rev-vdW-DF2": [0.0, 0.45, 9.1, 9.9, 10.5], "r²SCAN+rVV10": [0.02, 0.56, 7.9, 8.9, 9.7], "optB88-vdW": [0.07, 0.45, 9.0, 9.9, 10.5], "RPBE": [-0.17, 0.38, 9.8, 10.5, 11.0], "bonds_at_the_saddle": "Rh–O 2.90 Å", "log10_prefactor": 13.9}, {"step": "Rh(C2H4)2(acac)* → Rh(C2H4)2(acac)(g)", "rev-vdW-DF2": [2.46, 2.46, -6.2, -1.6, 1.6], "r²SCAN+rVV10": [3.12, 3.12, -13.2, -7.4, -3.3], "optB88-vdW": [2.48, 2.48, -6.4, -1.8, 1.4], "RPBE": [-0.47, 0.0, 13.0, 13.1, 13.1], "log10_prefactor": 20.0}], "(CH3)2NNH2*": [{"step": "(CH3)2NNH2* → N(CH3)2* + NH2*", "values": "as above"}, {"step": "(CH3)2NNH2* → CH3N(CH2)NH2* + H*", "rev-vdW-DF2": [-0.27, 0.7, 6.5, 7.6, 8.3], "r²SCAN+rVV10": [-0.35, 0.67, 6.8, 7.8, 8.5], "optB88-vdW": [-0.17, 0.81, 5.3, 6.6, 7.5], "RPBE": [-0.1, 0.85, 4.9, 6.2, 7.2], "bonds_at_the_saddle": "C–H 1.45 Å", "log10_prefactor": 13.7}, {"step": "(CH3)2NNH2* → (CH3)2NNH2(g)", "rev-vdW-DF2": [1.7, 1.7, 0.6, 3.6, 5.6], "r²SCAN+rVV10": [1.99, 1.99, -2.4, 1.1, 3.5], "optB88-vdW": [1.72, 1.72, 0.4, 3.4, 5.5], "RPBE": [0.36, 0.36, 13.0, 13.1, 13.1], "log10_prefactor": 18.5}], "C2H4*": [{"step": "C2H4* → CH2CH* + H*", "rev-vdW-DF2": [-0.07, 0.45, 9.0, 9.5, 9.9], "r²SCAN+rVV10": [-0.17, 0.44, 9.0, 9.6, 10.0], "optB88-vdW": [0.08, 0.56, 7.8, 8.6, 9.1], "RPBE": [0.13, 0.62, 7.2, 8.1, 8.7], "bonds_at_the_saddle": "C–H 1.61 Å", "log10_prefactor": 13.5}, {"step": "C2H4* → C2H4(g)", "values": "as above"}, {"step": "C2H4* → 2 CH2*", "rev-vdW-DF2": [0.23, 1.23, 0.4, 2.6, 4.1], "r²SCAN+rVV10": [0.11, 1.25, 0.2, 2.4, 3.9], "optB88-vdW": [0.42, 1.32, -0.6, 1.7, 3.4], "RPBE": [0.47, 1.39, -1.3, 1.1, 2.8], "bonds_at_the_saddle": "C–C 1.97 Å", "log10_prefactor": 13.4}], "acac*": [{"step": "acac* → CH3C(O)CHC(CH2)O* + H*", "rev-vdW-DF2": [-0.29, 0.39, 10.5, 11.1, 11.4], "r²SCAN+rVV10": [-0.41, 0.32, 11.2, 11.6, 11.9], "optB88-vdW": [-0.25, 0.46, 9.8, 10.4, 10.9], "RPBE": [-0.26, 0.43, 10.1, 10.7, 11.2], "bonds_at_the_saddle": "C–H 1.42 Å", "log10_prefactor": 14.5}]}, "the_precursor_alone": {"about": "One dose and purge of the precursor on the clean face at 400 °C, in rev-vdW-DF2's simulation.", "gases_given_off_less_taken_up_per_nm2": {"H2(g)": 11, "CO(g)": 4.7, "C2H4(g)": 3.1, "Rh(C2H4)2(acac)(g)": -2.4, "C2H2(g)": 0.052, "CH2CO(g)": 0.022}, "left_on_each_nm2": {"C2*": 4.1, "C*": 1.8, "CHC*": 0.056}, "one_of_its_routes": "Rh(C2H4)2(acac)(g) → Rh(s) + 2 C2H4(g) + 2 CO(g) + 7/2 H2(g) + 3/2 C2*", "steps": [{"step": "Rh(C2H4)2(acac)(g) → Rh(C2H4)2(acac)*", "values": "as above"}, {"step": "Rh(C2H4)2(acac)* → Rh(C2H4)2* + acac*", "values": "as above"}, {"step": "acac* → CH3C(O)CHC(CH2)O* + H*", "values": "as above"}, {"step": "CH3C(O)CHC(CH2)O* → CH2C(O)CHC(CH2)O* + H*", "values": "as above"}, {"step": "CH2C(O)CHC(CH2)O* → CH2C(O)CHC(CH)O* + H*", "values": "as above"}, {"step": "CH2C(O)CHC(CH)O* → CH2C(O)CHCO* + CH*", "values": "as above"}, {"step": "Rh(C2H4)2* → Rh(C2H4)* + C2H4*", "values": "as above"}, {"step": "CH2C(O)CHCO* → CH2C(CH)O* + CO*", "values": "as above"}, {"step": "CH2C(CH)O* → CH2C(C)O* + H*", "values": "as above"}, {"step": "CH2C(C)O* → CH2CO* + C*", "values": "as above"}, {"step": "Rh(C2H4)* → Rh* + C2H4*", "values": "as above"}, {"step": "CH2CO* → CHCO* + H*", "values": "as above"}, {"step": "CHCO* → CO* + CH*", "values": "as above"}, {"step": "C2H4* → C2H4(g)", "times": "2", "values": "as above"}, {"step": "CO* → CO(g)", "times": "2", "values": "as above"}, {"step": "CH* → C* + H*", "times": "1/2", "rev-vdW-DF2": [0.28, 1.03, 3.5, 5.2, 6.4], "r²SCAN+rVV10": [0.17, 0.98, 3.9, 5.6, 6.8], "optB88-vdW": [0.35, 1.09, 2.8, 4.6, 5.9], "RPBE": [0.37, 1.1, 2.7, 4.5, 5.9], "bonds_at_the_saddle": "C–H 1.61 Å", "log10_prefactor": 14.2}, {"step": "CH* + C* → CHC*", "times": "3/2", "values": "as above"}, {"step": "CHC* → C2* + H*", "times": "3/2", "rev-vdW-DF2": [0.56, 1.32, 0.6, 2.9, 4.5], "r²SCAN+rVV10": [0.49, 1.31, 0.7, 2.9, 4.5], "optB88-vdW": [0.6, 1.36, 0.2, 2.6, 4.2], "RPBE": [0.59, 1.35, 0.3, 2.6, 4.2], "bonds_at_the_saddle": "C–H 1.63 Å", "log10_prefactor": 14.5}, {"step": "2 H* → H2*, with no saddle by assumption", "times": "7/2", "values": "as above"}, {"step": "H2* → H2(g)", "times": "7/2", "values": "as above"}, {"step": "Rh* → Rh(s)", "values": "as above"}]}, "by_thermodynamics": {"about": "Each reactant's most favourable overall reaction by itself or with the film, whatever its rate, among the calculated solids and this network's gases, by rev-vdW-DF2's free energy at 300 °C.", "Rh(C2H4)2(acac)": {"reaction": "Rh(C2H4)2(acac)(g) → Rh(s) + 17/4 C(s) + CO2(g) + 15/4 CH4(g)", "electronic energy, and free energy at 200, 300 and 400 °C with each gas at 1 bar, in eV": {"rev-vdW-DF2": [-3.92, -6.36, -6.82, -7.26], "r²SCAN+rVV10": [-3.89, -6.33, -6.79, -7.23], "optB88-vdW": [-3.87, -6.32, -6.78, -7.22], "RPBE": [-3.81, -6.25, -6.71, -7.15]}, "agreement": "The functionals agree on the sign at 300 °C, where they differ by up to 0.11 eV, or 2% of its mean size."}, "(CH3)2NNH2": {"reaction": "(CH3)2NNH2(g) → N2(g) + 2 CH4(g)", "electronic energy, and free energy at 200, 300 and 400 °C with each gas at 1 bar, in eV": {"rev-vdW-DF2": [-1.71, -3.26, -3.54, -3.81], "r²SCAN+rVV10": [-1.76, -3.32, -3.59, -3.87], "optB88-vdW": [-1.83, -3.38, -3.66, -3.94], "RPBE": [-2.3, -3.86, -4.13, -4.41]}, "agreement": "The functionals agree on the sign at 300 °C, where they differ by up to 0.59 eV, or 16% of its mean size."}}, "decomposition_in_the_gas": {"method": "Single points in Gaussian bases in our DFT code, on PBE0-D3(BJ) structures, for the single steps that a search with the learned potential OrbMol-v2 found likeliest. Saddles have transition-state theory's rates, and bonds that break without one a ceiling, from rejoining at every collision. The rates are for 10 Pa of the vapour in 100 Pa of N2, and are forward ones alone, so less is lost where the products rejoin. Surfaces, chains and routes of several steps aren't counted, and can be far faster. Against 5 measured rates of silanes' and aluminium alkyls' eliminations at high pressure, the rates were off by a mean factor of 18.1 in ωB97M-V, 19.8 in PBE0-D3(BJ) and 86.0 in r²SCAN-D4. As free-energy barriers, in ωB97M-V, 8 differences between them of over 0.2 eV (0.68 on average) were 29% off, and 100% had the right sign. So ωB97M-V missed our pass mark (tenfold, with differences under 50% off and 85% right in sign). No transition metal's rate was checked, nor the slowing at low pressure. These rates aren't in the simulation.", "Rh(C2H4)2(acac)": {"fastest_at_400_°C": "Rh(C2H4)2(acac) → Rh(C2H4)(acac) + C2H4", "log10 of a ceiling on the calculated channels' forward rate per second at 200, 300 and 400 °C": {"ωB97M-V": [1.4, 4.4, 6.1], "PBE0-D3(BJ)": [0.0, 3.3, 5.5], "r²SCAN-D4": [-1.6, 2.0, 4.5], "ωB97M(2)": [-1.4, 2.2, 4.6], "CCSD(T)": [-1.0, 2.5, 4.9]}}, "(CH3)2NNH2": {"fastest_at_400_°C": "(CH3)2NNH2 → N(CH3)2 + NH2", "log10 of a ceiling on the calculated channels' forward rate per second at 200, 300 and 400 °C": {"ωB97M-V": [-9.6, -4.9, -1.7], "PBE0-D3(BJ)": [-8.5, -4.0, -1.1], "r²SCAN-D4": [-6.3, -2.5, 0.1], "ωB97M(2)": [-10.2, -5.3, -2.0], "CCSD(T)": [-9.4, -4.7, -1.6]}}}}, "simulated_growth": {"about": "Simulated every 25 °C. Growth is the metal's atoms a nm² in the last cycle, and counts from 0.15. It's unlimited, as in chemical vapour deposition, if it's over 30 or if a dose of the precursor by itself still deposits over a quarter as much after 200 to 1,900 s of it, on the shared steps, which lack any traps or routes that this cycle's add. That deposit may then still be changing, by tenfold or more. What one reactant deposits otherwise is named at about that share, and etching is a net loss of the metal. Such rates assume an endless supply of gas. Self-limited growth needn't be saturated, since the cycle may clear the residues that stop a reactant by itself. A window is where growth is self-limited, the metal's share of the deposit is within 9 at.% of the film's, the precursor doesn't go on depositing with its residues, and no foreign solid is named. One is named only if it's favoured at the end of every dose (in unlimited growth, of the precursor's), among the elements and the incomplete set of compounds, nearly all binary, that were calculated. The face also has to hold over one atom a nm² of each of its foreign elements, even if only in whole ligands, so a solid may be favoured within a window too. Of several, the one that gains most for each of its atoms is named, though another may be more stable. All four functionals put every checked deposition from a halide, a carbonyl or RuO4 too far uphill, by about half of its enthalpy's mean size, so a lack of growth, or etching, may be false even where they agree.", "doubt": "The precursor's carbon has no sink in the model's main runs, so any that stays shuts the face, and limits the growth by assumption. A lack of deposition by the precursor alone, or a window's upper end, is therefore no sign that it's stable. In the other limit, if its carbon can also become graphite with no barrier, which may be too easy, the precursor alone first goes on depositing at 150 °C in rev-vdW-DF2. Only bare C atoms and chains become graphite, so any other fragments can jam the face, and delay that by over 100 K. Whether rev-vdW-DF2 has a window rests on which adsorbates are assumed to crowd each other.", "rev-vdW-DF2": {"outcomes": {"50 to 225 °C": "no growth of Rh, with solid C favoured", "250 to 650 °C": "self-limited growth, with solid C favoured"}, "°C": [100, 150, 200, 250, 300, 350, 400], "Rh in a cycle": [0, 0, 0.0074, 0.39, 1.3, 2.0, 2.5], "Rh from the precursor alone, with no sink for its carbon": [0, 0, 0, 0, 0, 0, 0], "Rh from the precursor alone, if its residues can form solids, and its carbon graphite, with no barrier": [0.028, 0.38, 3.2, 44, 410, 2700, 13000], "C left in broken ligands by its first dose": [14, 13, 10, 9.7, 10, 10, 10], "at_225_°C_where_the_cycles_give_no_growth": {"left_on_each_nm2": {"CH*": 4.7, "N*": 4.5, "CHC*": 1.8, "CH3C*": 0.56}, "most_limiting_step": "NH2* → NH* + H*, in the dose and purge of (CH3)2NNH2. Its barrier on the bare face is 0.91 eV. Made ten times faster both ways, it raises the growth a few cycles later from 0.051 to 0.51, the most of 51 tried that pile up no residue. Over the last 20 of 200 more cycles the mean growth is 0.51 with that haste, and 0.051 without."}}, "r²SCAN+rVV10": {"outcomes": {"50 to 250 °C": "no growth of Rh, with solid C favoured", "275 to 650 °C": "self-limited growth, with solid C favoured"}, "°C": [100, 150, 200, 250, 300, 350, 400], "Rh in a cycle": [0, 0, 0, 0.086, 0.89, 1.7, 2.2], "Rh from the precursor alone, with no sink for its carbon": [0, 0, 0, 0, 0, 0.0064, 0.0066], "Rh from the precursor alone, if its residues can form solids, and its carbon graphite, with no barrier": [0.016, 0.027, 1.5, 25, 250, 1800, 8900], "C left in broken ligands by its first dose": [16, 15, 12, 12, 11, 11, 12], "at_250_°C_where_the_cycles_give_no_growth": {"left_on_each_nm2": {"N*": 5.3, "CH*": 3.3, "CH3C*": 2.4, "CHC*": 1.7}, "most_limiting_step": "CH* + N* → HCN*, in the dose and purge of (CH3)2NNH2. Its barrier on the bare face is 1.72 eV. Made ten times faster both ways, it raises the growth a few cycles later from 0.086 to 0.23, the most of 37 tried that pile up no residue. Over the last 20 of 200 more cycles the mean growth is 0.23 with that haste, and 0.086 without."}}, "optB88-vdW": {"outcomes": {"50 to 175 °C": "no growth of Rh, with solid C favoured", "200 to 650 °C": "self-limited growth, with solid C favoured"}, "°C": [100, 150, 200, 250, 300, 350, 400], "Rh in a cycle": [0, 0.092, 0.16, 1.0, 1.9, 2.8, 3.5], "Rh from the precursor alone, with no sink for its carbon": [0, 0, 0, 0.0062, 0.011, 0.013, 0.017], "Rh from the precursor alone, if its residues can form solids, and its carbon graphite, with no barrier": [0.0087, 0.78, 13, 170, 1400, 8500, 39000], "C left in broken ligands by its first dose": [15, 13, 12, 11, 11, 11, 11], "at_175_°C_where_the_cycles_give_no_growth": {"left_on_each_nm2": {"N*": 6.3, "CH3C*": 4.2, "CH*": 3.0, "CNH2*": 0.25}, "most_limiting_step": "CH* + N* → HCN*, in the dose and purge of (CH3)2NNH2. Its barrier on the bare face is 1.60 eV. Made ten times faster both ways, it raises the growth a few cycles later from 0.07 to 0.66, the most of 47 tried that pile up no residue. Over the last 20 of 200 more cycles the mean growth is 0.66 with that haste, and 0.07 without."}}, "RPBE": {"outcomes": {"50 to 75 °C": "no growth of Rh, with solid C favoured", "100 to 650 °C": "no growth of Rh"}, "°C": [100, 150, 200, 250, 300, 350, 400], "Rh in a cycle": [0, 0, 0, 0, 0, 0, 0], "Rh from the precursor alone, with no sink for its carbon": [0, 0, 0, 0, 0, 0, 0], "Rh from the precursor alone, if its residues can form solids, and its carbon graphite, with no barrier": [0, 0, 0, 0, 0, 0, 0], "C left in broken ligands by its first dose": [0, 0, 0, 0, 0, 0, 0], "at_400_°C_where_the_cycles_give_no_growth": {"left_on_each_nm2": {"N*": 4.7}, "most_limiting_step": "Rh(C2H4)2(acac)* → Rh(C2H4)2* + acac*, in the dose and purge of Rh(C2H4)2(acac). Its barrier on the bare face is 0.38 eV. Made ten times faster both ways, it raises the growth a few cycles later from 4.2e-08 to 3.6e-07, the most of 54 tried that pile up no residue. Over the last 20 of 200 more cycles the mean growth is 3.6e-07 with that haste, and 4.2e-08 without."}}, "rev-vdW-DF2, if every adsorbate crowds every other": {"50 to 125 °C": "no growth of Rh, with solid C favoured", "150 to 300 °C": "no growth of Rh", "325 to 650 °C": "self-limited growth"}}, "one_simulated_cycle": {"about": "Cycle 4 of rev-vdW-DF2's simulation at 325 °C, on each nm². Only the largest amounts are given.", "doses": [{"dose": "Rh(C2H4)2(acac)", "gases_given_off_less_taken_up": {"H2(g)": 5.2, "CO(g)": 3.5, "C2H4(g)": 3.4, "Rh(C2H4)2(acac)(g)": -1.8, "HCN(g)": 0.81, "C2H2(g)": 0.019, "CH2CO(g)": 0.006}, "left_after_its_purge": {"C2*": 2.9, "N*": 1.8, "C*": 1.7, "CHC*": 0.85, "CH*": 0.71}}, {"dose": "(CH3)2NNH2", "gases_given_off_less_taken_up": {"H2(g)": 88000, "HCN(g)": 58000, "(CH3)2NNH2(g)": -30000, "CH3NCH2(g)": 370, "NH3(g)": 360, "N2(g)": 4.1, "C2H4(g)": 2.0}, "left_after_its_purge": {"C*": 4.0, "N*": 2.6, "C2*": 0.49, "CH*": 0.21, "CHC*": 0.062}}]}, "simulated_window_up_to_400_°C": {"rev-vdW-DF2": "none", "r²SCAN+rVV10": "none", "optB88-vdW": "none", "RPBE": "none", "agreement": "No functional has one.", "rev-vdW-DF2, if every adsorbate crowds every other": "325 to 400 °C", "self-limited growth, without the window's other conditions": {"rev-vdW-DF2": "250 to 400 °C", "r²SCAN+rVV10": "275 to 400 °C", "optB88-vdW": "200 to 400 °C", "RPBE": "none"}}}